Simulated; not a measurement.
{"formula": "K2PtNpO6", "space_group": "I4/mmm", "property": "relaxed structure and formation energy", "method": {"name": "r²SCAN", "program": "dft", "known_error": "On compounds of Pa to Cm in our tests, with or without rVV10, it missed over 50 measured formation enthalpies by 0.07 to 0.08 eV per atom and 147 volumes by 2.2% on average."}, "notes": ["A learned potential took the relaxation's first steps, and DFT finished it. No distortion of lower symmetry was looked for, except any that an order of spins or orbitals brings, so the crystal may be unstable against one.", "The values with spin–orbit coupling rest on a further run, with no atom moved and the spins started along c. All the others leave it out. With Pa to Cm we haven't tested the coupling's effect on the formation energy against measurement, and it can differ much between functionals and between programs.", "The hull is built from a list of measured and predicted phases of these elements, in the same method. Most of those were relaxed by a learned potential and then loosely by DFT, which in a few left the potential's cell as it was.", "In our tests the cohesive energies of 22 transition metals missed by 0.4 eV per atom on average, and a compound carries its elements' errors in proportion.", "In our tests the cohesive energies of Th to Cm missed by up to 1 eV per atom.", "The states at the Fermi level are averaged over about 0.1 eV.", "A label such as O1 counts that element's sites, in the structure's order.", "The formation energy is relative to bcc K, fcc Pt, α-Np and O₂ molecules.", "Our list of phases has no other structure of this formula, so none was compared.", "A partly filled 5f shell has several states in r²SCAN, and a calculation can end in one that is up to 0.1 eV per atom above the lowest, with another gap and another ranking of the magnetic orders.", "The moments on neptunium are the spins alone, without the orbital moment, which opposes the spin and is usually as large or larger. The real moments on neptunium, and their order, may be quite different, or they may vanish.", "Neptunium has no stable isotope, so this crystal is radioactive.", "r²SCAN puts the filled 5f levels of neptunium too high and the empty ones too low, which can close a gap, and then makes its magnetic order unreliable.", "Without a U, r²SCAN can turn an insulating oxide or halide with moments into a metal.", "The magnetic orders were compared without spin–orbit coupling, which is strong on Pt, and can change which is lowest.", "r²SCAN can give a metal moments that are too large, or that the real one lacks, and can choose the wrong order."], "structure": {"cell": {"a": 5.713, "c": 9.814}, "sites": [["K", "4d", 0, 0.5, 0.25], ["Pt", "2a", 0, 0, 0], ["Np", "2b", 0, 0, 0.5], ["O", "4e", 0, 0, 0.3116], ["O", "8h", 0.2374, 0.2374, 0]], "relaxed_in": "r²SCAN", "before_relaxation": {"source": "a calculated one from the Alexandria database", "space_group": "I4/mmm", "cell": {"a": 5.735, "c": 10.236}, "sites": [["K", "4d", 0, 0.5, 0.25], ["Pt", "2a", 0, 0, 0], ["Np", "2b", 0, 0, 0.5], ["O", "4e", 0, 0, 0.3156], ["O", "8h", 0.2401, 0.2401, 0]]}}, "values": {"formation_energy_eV_per_atom": -1.982, "energy_above_hull_meV_per_atom": 115, "cohesive_energy_eV_per_atom": 4.86, "band_gap_eV": 0.0, "states_at_fermi_level_per_eV_per_atom": 0.41, "unenhanced_sommerfeld_coefficient_mJ_per_K2_per_mol_of_atoms": 0.97, "density_g_per_cm3": 6.29, "volume_Å3_per_atom": 16.02, "magnetic_order": "ferrimagnetic", "kind_of_order_is_decided_in_this_method": true, "net_moment_μB_per_formula_unit": 1.0, "formation_energy_with_spin_orbit_eV_per_atom": -2.029, "band_gap_with_spin_orbit_eV": 0.0, "states_at_fermi_level_with_spin_orbit_per_eV_per_atom": 0.39, "dimensions_of_bonding": 3, "is_polar": false, "nearest_neighbours_Å": {"Np–O": 1.85, "Pt–O": 1.92, "K–O": 2.92}, "neighbours": {"K": "12 O (4 at 2.92 and 8 at 3.18 Å) [distorted KO₁₂ cuboctahedron]", "Pt": "4 O at 1.92 Å [PtO₄ square]", "Np": "6 O (2 at 1.85 and 4 at 2.12 Å, the nearest two 180° apart) [NpO₆ octahedron, uneven bonds]", "O1": "1 Np at 1.85 Å and 4 K at 2.92 Å", "O2": "1 Pt at 1.92 Å, 1 Np at 2.12 Å and 4 K at 3.18 Å"}, "shortest_distances_of_other_pairs_Å": {"K–Pt": 3.77, "K–Np": 3.77}, "lowest_mixture_of_other_formulas": [{"formula": "K2Pt3O7", "space_group": "Pnma", "share_of_atoms": 0.4, "formation_energy_eV_per_atom": -1.0, "structure_is_by_analogy": true}, {"formula": "K2Np2O7", "space_group": "Imma", "share_of_atoms": 0.367, "formation_energy_eV_per_atom": -2.895, "structure_is_from": "Alexandria"}, {"formula": "K2NpO4", "space_group": "I4/mmm", "share_of_atoms": 0.233, "formation_energy_eV_per_atom": -2.722, "structure_is_from": "the Materials Project"}], "energy_above_that_mixture_meV_per_atom": 115}, "notes_on_the_results": {"notes": ["Through its 4 O, Pt shares corners with 4 Np. Through its 6 O, Np shares corners with 4 Pt. That count leaves out K.", "Spin–orbit coupling takes its largest spin moment from 0.48 to 0.32 μB."]}, "run_times": {"relaxation_and_ground_state": ["The learned potential PET-OMat, first guess at the structure, which DFT may not use (10 atoms): 8 s on 4 vCPUs (Intel Xeon).", "r²SCAN single point, 14 runs: from 9 s (10 atoms, 5×5×5 k-mesh, light settings) to 3.2 min (20 atoms, 64 k-points, spin-polarised, light settings) on 4 vCPUs (Intel Xeon), summing to 9.3 min.", "r²SCAN single point, 12 runs (spin-polarised): from 13 s (10 atoms, 75 k-points, light settings) to 2.3 min (20 atoms, 64 k-points, light settings) on 16 vCPUs, summing to 9.7 min.", "r²SCAN relaxation, 2 runs (spin-polarised): 34 s (10 atoms, 245 k-points, 5 steps) and 2.6 min (20 atoms, 128 k-points, 10 steps) on 16 vCPUs (Intel Xeon).", "r²SCAN single point with band energies, 2 runs (10 atoms, 600 k-points, spin-polarised): 21 s (bands at 153 k-points) and 35 s (bands at 23 k-points) on 16 vCPUs (Intel Xeon).", "r²SCAN single point with density of states (10 atoms, 5×5×5 k-mesh, 10×10×10 k-mesh for the density of states, spin-polarised): 10 s on 16 vCPUs (Intel Xeon).", "r²SCAN+SOC single point with density of states (10 atoms, 5×5×5 k-mesh, 10×10×10 k-mesh for the density of states): 87 s on 16 vCPUs (Intel Xeon).", "Together these used 4.7 vCPU-hours."]}}